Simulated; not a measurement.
{"formula": "HfZn2", "space_group": "P6_3/mmc", "property": "Raman spectrum", "method": {"name": "harmonic modes at Γ, from force constants by displacements in r²SCAN", "program": "The DFT code, with our own scripts for the modes and their symmetries", "known_error": "In our tests on 8 metals, half of 23 measured Raman lines were met within 2.1%, but three were 13 to 15% off."}, "notes": ["The lines' areas aren't calculated.", "Scattering by magnons is left out.", "The k-points can move a metal's low modes far: in our tests a denser mesh raised one by half in one metal, and made a large imaginary one real in another.", "The values leave out spin–orbit coupling.", "The remaining notes are on the crystal's structure and ground state.", "r²SCAN can give a metal moments that are too large, or that the real one lacks, and can choose the wrong order."], "caution": "Some of these results are doubtful; see the notes after them.", "structure": {"cell": {"a": 5.163, "c": 16.761}, "sites": [["Hf", "4e", 0, 0, 0.0921], ["Hf", "4f", "1/3", "2/3", 0.1562], ["Zn", "4f", "1/3", "2/3", 0.627], ["Zn", "6g", 0.5, 0, 0], ["Zn", "6h", 0.8384, 0.6768, 0.25]], "relaxed_in": "r²SCAN", "starting_structure": "a calculated one from the Materials Project"}, "values": {"lines_allowed_by_symmetry": 13, "strongest_line_cm-1": null, "strongest_line_percent_of_area": null, "strongest_line_efficiency_1e-9_per_cm_per_sr": null, "total_efficiency_1e-9_per_cm_per_sr": null, "lines": [{"frequency_cm-1": 51, "symmetry": "E2g", "kinetic_energy_and_motion": "Hf 61%, Zn 39%"}, {"frequency_cm-1": 84, "symmetry": "E1g", "kinetic_energy_and_motion": "Hf 87%"}, {"frequency_cm-1": 112, "symmetry": "E2g", "kinetic_energy_and_motion": "Hf 88%"}, {"frequency_cm-1": 117, "symmetry": "E1g", "kinetic_energy_and_motion": "Hf 91%"}, {"frequency_cm-1": 121, "symmetry": "A1g", "kinetic_energy_and_motion": "Hf 100%"}, {"frequency_cm-1": 123, "symmetry": "E1g", "kinetic_energy_and_motion": "Zn 82%, Hf 18%"}, {"frequency_cm-1": 129, "symmetry": "A1g", "kinetic_energy_and_motion": "Hf 100%"}, {"frequency_cm-1": 132, "symmetry": "E2g", "kinetic_energy_and_motion": "Zn 58%, Hf 42%"}, {"frequency_cm-1": 148, "symmetry": "E2g", "kinetic_energy_and_motion": "Zn 94%"}, {"frequency_cm-1": 170, "symmetry": "E1g", "kinetic_energy_and_motion": "Zn 96%"}, {"frequency_cm-1": 180, "symmetry": "A1g", "kinetic_energy_and_motion": "Zn 100%"}, {"frequency_cm-1": 201, "symmetry": "E2g", "kinetic_energy_and_motion": "Zn 98%"}, {"frequency_cm-1": 266, "symmetry": "A1g", "kinetic_energy_and_motion": "Zn 100%"}], "optical_modes_by_where_symmetry_allows_them": {"Raman": "4A1g + 4E1g + 5E2g", "infrared": "5A2u + 7E1u", "neither Raman nor infrared": "A1u + A2g + 4B1g + 2B1u + 6B2u + 7E2u"}}, "ground_state": {"method": "r²SCAN", "program": "dft", "energy_above_hull_meV_per_atom": 0, "magnetic_order": "ferromagnetic"}, "notes_on_the_results": {"notes": ["In r²SCAN the crystal has no gap, so any laser would be in resonance.", "A separate calculation of its harmonic spectrum, by frozen waves, found no imaginary mode at its own wavevectors."]}, "run_times": {"this_property": ["r²SCAN finite-difference Γ-point phonons with their ground state (24 atoms, 300 k-points, spin-polarised): 58 min on 16 vCPUs (Intel Xeon)."]}}